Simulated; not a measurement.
{"formula": "Y2Te3", "space_group": "R-3m", "property": "point defect", "of": {"defect": "N on Te's site", "site": ["Te", "6c", 0, 0, 0.2196]}, "method": {"name": "r²SCAN+rVV10 supercell at one k-point, searched from several starting structures in PBEsol, corrected for its size, and set against HSE06's band edges", "program": "VASP 6.6.1, with our DFT code for the band edges and the permittivity, and pydefect 0.10.1 for the correction", "known_error": "Twenty-four acceptors' levels were 0.26 eV from measured ones on average, and mostly too deep; formation energies were 0.5 eV off for Schottky and Frenkel pairs, nearly all in halides, and a like calculation of neutral oxygen vacancies was 0.8 eV off."}, "notes": ["Only the nearest neighbours are listed, so longer bonds may be left out.", "The remaining notes are on the crystal's structure and ground state.", "The gap in r²SCAN+rVV10 is typically 20 to 30% too narrow, by our tests.", "With spin–orbit coupling a gap in r²SCAN+rVV10 is usually too narrow, so it needn't be nearer the real one than the gap without."], "caution": "Some of these results are doubtful; see the notes after them.", "values": {"stable_charges": null, "transition_levels": null, "formation_energy_with_fermi_level_at_valence_band_top_eV": null, "formation_energy_with_fermi_level_in_mid_gap_eV": null}, "structure": {"cell": {"a": 4.365, "c": 31.413}, "sites": [["Y", "6c", 0, 0, 0.3969], ["Te", "3a", 0, 0, 0], ["Te", "6c", 0, 0, 0.2196]], "relaxed_in": "r²SCAN+rVV10", "starting_structure": "a calculated one from the Alexandria database"}, "ground_state": {"method": "r²SCAN+rVV10", "program": "our DFT code", "energy_above_hull_meV_per_atom": 74, "magnetic_order": "none"}, "notes_on_the_results": {"notes": ["Charges from +1 to −1 were calculated, in a supercell of 50 atoms whose images lie 11.5 Å apart. There, at one mean-value k-point, away from Γ, VASP relaxed ten defect structures with PBEsol, and then, with r²SCAN+rVV10, the best at each charge that the defect held. A relaxation stops, often at its first step in the second functional, once it is predicted to gain under 4 meV more in the first or 8 meV in the second, and that gain is counted. One that runs out of steps may have up to 50 meV left. The size correction (after Kumagai and Oba) uses a static permittivity of 7.7 to 17.2 by axis. Of two sites it is on the one that is lowest at a charge of −1, by 1.87 eV in PBEsol. Its other charges were started only there, and on another site its levels may differ.", "The band edges are HSE06's, by our DFT code, 1.5 eV apart. Aligned by the mean electrostatic potential, HSE06's valence-band top lies 0.20 eV below r²SCAN+rVV10's, and its conduction-band bottom 0.10 eV above r²SCAN+rVV10's, whose gap is 1.22 eV with the supercell's settings. These values leave out spin–orbit coupling, which narrows the ground state's gap by 0.21 eV. Unless it is said below, a deep level stays put while those edges move, so its depth changes by that edge's shift.", "The defect's levels aren't settled, since at a charge of 0 a run didn't finish or didn't settle.", "The study goes on without counting those runs of the defect, so none of the numbers below is settled. That leaves no calculated state at a charge of 0, though one there may be stable. It may lie far lower, so any formation energy below may be far too high, and any charge beyond those that were calculated is a guess. As the Fermi level rises through the gap, the defect's charge goes from 0 to −1. (0/−1) isn't settled: at a charge of 0, a state that holds its hole may be missing. It isn't known whether the defect can turn positive.", "At a charge of −1, it has 3 Y at 2.14 Å, where Te had 3 Y at 2.97 Å, and lies 1.1 Å off the site.", "Formation energy, not settled: 1.05 eV with the Fermi level in mid-gap (1.76 eV or less at the valence-band top and 0.30 eV at the conduction-band bottom), under the conditions of growth that favour the defect most, with chemical potentials, counted from the elements at 0 K, of −1.03 eV for N and −0.39 eV for Te, in equilibrium with N₂ gas at 1000 K and 1 bar and solid Y₃NTe₃ from the Materials Project.", "At a charge of 0 at least one starting structure didn't settle, or rearranged the whole cell, and is left out.", "These further numbers aren't settled. With a calculated band mass of 0.65 free-electron masses, a hydrogen-like model would bind the hole at a charge of 0 by roughly 0.051 eV.", "The remaining notes are on the crystal's structure and ground state.", "The crystal lies 74 meV per atom above another structure of this formula, one from the Materials Project in space group Fddd."]}, "run_times": {"this_property": ["Our DFT code, r²SCAN single point, 2 runs (5 atoms): 5 s (64 k-points) and 9 s (338 k-points) on 4 vCPUs (Intel Xeon).", "Our DFT code, r²SCAN single point with band energies, 4 runs (5 atoms): from 7 s (64 k-points, bands at 19 k-points) to 9 s (64 k-points, bands at 49 k-points) on 4 vCPUs (Intel Xeon), summing to 31 s.", "Our DFT code, HSE06 single point with band energies (5 atoms, 100 k-points, bands at 4 k-points): 80 s on 16 vCPUs (Intel Xeon).", "Our DFT code, r²SCAN DFPT Γ-point phonons, permittivity and Born charges with their ground state (5 atoms, 100 k-points, 500-point k-mesh for the density and further k-points of its own for the field's response): 71 s on 16 vCPUs (Intel Xeon).", "pydefect, finite-size charge corrections, 10 runs: 2 to 3 s each on 4 vCPUs (AMD EPYC), summing to 22 s.", "Its runs, timed or not, include those on the perfect crystal, and any on an element, but not those behind its hull of competing phases."]}}